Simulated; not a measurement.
{"formula": "Zr12AuIn3", "space_group": "P4/mmm", "property": "electric field gradients and quadrupole couplings", "method": {"name": "r²SCAN", "program": "dft", "known_error": "In our tests on 74 crystals, 83 quadrupole couplings of various elements lay typically 10% from the measured ones, and within 25% four times in five, though small ones can be far off."}, "notes": ["Spin–orbit coupling is left out, which can move the gradients at and beside Au and In. In our tests it moved some heavy elements' by next to nothing, and Bi's in Bi₂Se₃ by over half."], "caution": "Some of these results are doubtful; see the notes after them.", "structure": {"cell": {"a": 4.438, "c": 17.796}, "sites": [["Zr", "1a", 0, 0, 0], ["Zr", "1b", 0, 0, 0.5], ["Zr", "2g", 0, 0, 0.2464], ["Zr", "4i", 0, 0.5, 0.1213], ["Zr", "4i", 0, 0.5, 0.3741], ["Au", "1c", 0.5, 0.5, 0], ["In", "1d", 0.5, 0.5, 0.5], ["In", "2h", 0.5, 0.5, 0.2466]], "relaxed_in": "r²SCAN", "starting_structure": "a calculated one from the Alexandria database"}, "values": {"sites": null}, "ground_state": {"method": "r²SCAN", "program": "dft", "energy_above_hull_meV_per_atom": 28, "magnetic_order": "none"}, "notes_on_the_results": {"notes": ["The gradients are for atoms at rest. Vzz is the tensor's principal value of largest size, in 10²¹ V/m², and η its asymmetry. C_Q is the size of eQVzz/h, for ¹⁹⁷Au, which has spin 3/2 and Q = +547 mb (Stone, IAEA, INDC(NDS)-0833, 2021). A site's number counts its element's sites in the structure's order. None is given as a value, since a gradient at Au didn't settle.", "The gradient at Au didn't settle, since its Vzz of about −0.84 changes by 0.26 on a coarser mesh of k-points.", "Vzz at other sites: Zr1 +3.64, Zr2 −1.06, Zr3 −1.99, Zr4 +1.36, Zr5 −1.16, In1 −0.23, In2 −0.50.", "At another element's site that isn't called unsure, a coarser mesh of k-points may change the gradient by up to a quarter, or by 0.04 × 10²¹ V/m² where it is small."]}, "run_times": {"this_property": ["r²SCAN single point with electric field gradients (16 atoms, 588 k-points, 800 eV cutoff): 50 s on 16 vCPUs (AMD EPYC).", "r²SCAN single point with electric field gradients (16 atoms, 256 k-points, 800 eV cutoff): 1.9 min on 4 vCPUs (AMD EPYC).", "Together these used 21 vCPU-minutes."]}}